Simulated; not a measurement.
{"material": "amorphous SiO₂/largely crystalline HfO₂ with an oxide layer of 75% Ge and 25% Al", "family": "dipole layers between amorphous silica and largely crystalline hafnia", "design": {"dopant": "Ge", "codopant": "Al", "share": 25}, "added_cations_1e14_per_cm2": {"Al": 1.81, "Ge": 5.44}, "method": "Learned potentials made this structure. NEP89 quenched the two films, and PET-MAD relaxed them, and then, with every mass set to 25 u, melted the middle of the stack at 5000 K, held it at 3200 K for 4.5 ps, cooled it to 1400 K in 9 ps and then to 100 K, and relaxed it. r²SCAN at 500 eV (PAW, Γ point, dipole correction) then relaxed it for up to 12 steps, towards 0.12 eV/Å. Atoms tagged 0 stayed where the potentials put them, and those tagged 2 moved as one body. The undoped stacks' and crystalline oxides' values were calculated beforehand in the DFT code, with the same PAW files. A threshold shift is the vacuum step of a blank, which is the same stack with a layer of HfO₂, less this stack's.", "check_against_measurements": "This method missed its check: for six elements, differences between mean shifts were 0.32 V off, where 0.25 was allowed and predicting no change gives 0.44. That supports a large change's direction, and not its size. The other quantities are unchecked. Measured with Al alone, in other stacks: +40 mV for each 10¹⁴/cm² (Suarez-Segovia et al., IEEE Electron Device Letters), and +0.12 V for 0.56 nm of its oxide (Zheng et al., IEEE Transactions on Electron Devices, 2022). No measured shift was compared for Ge.", "limits": "There is no silicon channel, gate metal or fixed charge, and the layer was put at the interface by hand. The potentials have no explicit long-range electrostatics. PET-MAD's energies favour large dipoles more than r²SCAN's do, so it probably exaggerates differences between layers. The slab's free faces can set its gap. The melt's height is fixed by an assumed volume for each oxide, which the added thickness mostly repeats.", "note": "This is one small glass. Its step scatters from glass to glass by 0.6 to 1.2 V, depending on the layer, so only the mean of many is a prediction. A state's shares are as the DFT code divides it among the atoms, and another division would give other shares.", "zero_of_the_shifts": "The blank only adds HfO₂ to HfO₂, which should shift nothing, yet its vacuum step lies 0.26 ± 0.05 V from that of the stack with no layer, for an unknown cause. So the zero of these shifts is unsure by about that much, and those from the blank were mostly more negative than the measured ones.", "threshold_shift_of_all_cells_V": {"mean": 0.017, "standard_error": 0.077, "cells": 126, "mean_from_the_stack_with_no_layer": 0.277}, "r2SCAN": {"vacuum_step_hafnia_less_silica_eV": 0.32, "slab_gap_eV": 2.872, "highest_filled_state_shares": {"Si": 0.0, "O": 0.96, "Hf": 0.04, "Ge": 0.0, "Al": 0.0}, "lowest_empty_state_shares": {"Si": 0.45, "O": 0.5, "Hf": 0.0, "Ge": 0.05, "Al": 0.0}, "threshold_shift_V": -1.92, "largest_force_left_eV_per_angstrom": 0.099, "dopants": {"Al": {"effective_coordination_number": 4.41, "oxygen_bond_angstrom": 1.823, "share_of_its_oxygens_on_Si": 0.11, "share_of_its_oxygens_on_Hf": 0.89}, "Ge": {"effective_coordination_number": 4.44, "oxygen_bond_angstrom": 1.795, "share_of_its_oxygens_on_Si": 0.4, "share_of_its_oxygens_on_Hf": 0.6}}, "Si_O_Si_bridges": 40, "oxygens_on_one_Si": 15, "O_O_bonds": 0}, "structure_from_the_learned_potentials": {"cell_angstrom": [10.5, 10.5, 29.0], "elements": "Si Si Si Si O Si O O O O O O O O Si O Si O O O O Si Si O Si O Si Si O Si O Si O O Si O O Si Si O Si O O O Si O Si O O O O O O O O Si O O O Si O O O O O O Si O O O Si O O O O Hf Hf Hf O O Hf O Hf O Hf O O Hf O O Hf Hf O O Hf Hf O O Hf Hf O O O O Hf O O Hf O Hf O O Hf O O O O O O O Hf O O O O Hf Hf O O O O O Hf Hf O O O O O O O O Hf Hf Ge O Al O Al O O O O O O Ge Ge Ge O O O O O Ge Ge O O", "tags": "10110101010010101001100110010000001010010001110011011111001011010101111012222222211112211112212111111122111221212121221211121121221112221212222211111111111111111111111", "positions_angstrom": [[4.4, 9.507, 14.194], [0.029, 0.477, 6.246], [7.044, 10.414, 10.496], [1.428, 0.928, 9.9], [0.359, 4.674, 5.607], [7.616, 2.874, 11.263], [9.82, 3.483, 7.629], [9.293, 0.168, 13.005], [0.684, 6.24, 7.817], [7.252, 0.895, 14.077], [0.181, 1.954, 5.595], [3.672, 9.9, 7.898], [2.178, 6.318, 11.886], [10.15, 7.222, 5.618], [4.162, 4.188, 9.342], [7.643, 7.976, 5.696], [10.369, 6.035, 9.221], [6.54, 6.491, 7.494], [8.519, 3.264, 5.326], [5.663, 10.349, 9.614], [1.449, 8.789, 12.027], [5.299, 6.483, 8.506], [2.772, 0.63, 7.297], [2.998, 3.694, 10.202], [8.711, 1.562, 13.649], [7.267, 3.893, 7.548], [9.726, 9.904, 8.767], [5.829, 4.84, 12.735], [4.418, 3.445, 7.998], [9.18, 8.419, 6.123], [9.658, 9.838, 5.447], [4.358, 3.107, 6.427], [4.987, 6.878, 5.415], [2.139, 1.494, 8.525], [2.673, 5.181, 12.963], [1.559, 10.446, 6.455], [3.95, 9.676, 12.65], [0.732, 6.16, 6.187], [6.57, 6.749, 5.906], [5.327, 7.96, 9.039], [3.713, 6.039, 6.078], [9.44, 8.628, 7.742], [3.912, 6.239, 7.682], [8.611, 2.776, 12.539], [4.494, 9.325, 9.197], [5.442, 6.588, 15.266], [8.556, 4.02, 8.503], [9.779, 0.637, 7.691], [6.974, 1.435, 11.006], [0.435, 7.74, 16.1], [2.232, 6.563, 5.685], [0.548, 2.144, 10.494], [5.188, 5.345, 9.668], [10.397, 6.826, 13.009], [8.383, 3.25, 9.887], [0.863, 7.291, 11.815], [7.074, 5.351, 5.255], [8.817, 5.601, 8.826], [6.423, 3.948, 11.485], [9.993, 3.36, 6.018], [0.104, 7.212, 10.326], [2.472, 0.589, 11.073], [3.708, 4.437, 5.73], [0.59, 10.059, 9.604], [3.584, 1.677, 6.338], [2.423, 5.434, 14.523], [7.146, 3.866, 5.924], [0.486, 4.741, 9.957], [3.378, 8.865, 10.254], [8.393, 10.097, 9.648], [2.787, 9.572, 11.58], [5.812, 2.971, 5.694], [9.587, 5.209, 18.318], [0.752, 6.685, 23.692], [7.756, 6.685, 23.685], [4.256, 0.066, 22.214], [6.005, 2.73, 23.315], [7.755, 0.068, 22.216], [6.005, 4.201, 21.922], [9.507, 6.73, 21.729], [9.504, 2.73, 23.321], [4.162, 8.172, 19.85], [2.522, 8.164, 16.56], [7.815, 0.256, 20.099], [9.803, 6.614, 14.874], [6.006, 6.729, 21.729], [9.506, 4.201, 21.93], [4.121, 4.179, 18.373], [4.197, 5.564, 19.964], [0.825, 2.91, 19.752], [6.085, 4.836, 15.852], [7.756, 5.316, 22.212], [7.751, 3.878, 23.742], [1.161, 5.5, 19.942], [0.755, 5.318, 22.217], [7.771, 4.443, 18.547], [4.256, 0.317, 20.014], [9.188, 0.353, 17.996], [2.787, 1.022, 16.142], [2.466, 1.63, 19.687], [3.731, 9.568, 17.438], [7.943, 2.792, 19.676], [2.502, 1.481, 21.732], [2.504, 9.454, 21.931], [9.614, 1.553, 19.532], [1.305, 8.333, 18.629], [3.163, 1.953, 17.855], [0.753, 0.068, 22.217], [6.007, 1.478, 21.732], [5.861, 6.786, 19.621], [2.501, 6.732, 21.734], [10.392, 4.78, 15.483], [4.255, 5.317, 22.213], [8.267, 8.272, 14.109], [4.257, 6.683, 23.687], [3.402, 8.414, 14.85], [9.504, 9.452, 21.926], [4.256, 3.876, 23.74], [6.341, 8.588, 18.891], [6.006, 9.45, 21.925], [6.014, 1.798, 19.624], [3.192, 6.684, 17.705], [7.47, 5.644, 20.11], [0.754, 1.436, 23.692], [1.388, 10.123, 16.446], [10.37, 9.195, 17.568], [2.505, 2.73, 23.317], [8.622, 8.457, 17.841], [7.754, 9.127, 23.742], [0.752, 9.128, 23.743], [4.231, 0.414, 14.944], [9.533, 2.105, 14.923], [2.468, 7.023, 19.569], [2.504, 7.98, 23.319], [4.256, 9.125, 23.741], [0.755, 3.878, 23.745], [0.8, 0.368, 19.979], [7.755, 1.435, 23.691], [5.912, 3.233, 18.238], [4.254, 1.434, 23.686], [2.505, 4.203, 21.928], [9.504, 1.481, 21.735], [6.005, 7.979, 23.315], [9.504, 7.979, 23.315], [7.69, 9.797, 13.361], [7.846, 3.83, 16.52], [2.433, 4.22, 15.81], [6.096, 0.35, 18.202], [7.666, 9.812, 18.522], [7.896, 6.102, 15.18], [1.707, 3.876, 12.559], [7.026, 9.421, 11.759], [4.212, 4.9, 12.543], [6.172, 4.026, 14.071], [4.2, 4.197, 16.313], [4.803, 9.561, 18.81], [6.73, 7.24, 14.259], [1.331, 3.623, 10.916], [6.491, 6.338, 12.72], [4.122, 2.881, 19.981], [2.008, 4.385, 17.6], [10.152, 2.834, 17.651], [2.042, 2.599, 15.351], [9.512, 3.388, 16.086], [0.569, 4.343, 18.65], [5.961, 8.97, 14.146], [6.063, 5.641, 17.935]]}, "structure_after_r2SCAN": {"cell_angstrom": [10.5, 10.5, 29.0], "elements": "Si Si Si Si O Si O O O O O O O O Si O Si O O O O Si Si O Si O Si Si O Si O Si O O Si O O Si Si O Si O O O Si O Si O O O O O O O O Si O O O Si O O O O O O Si O O O Si O O O O Hf Hf Hf O O Hf O Hf O Hf O O Hf O O Hf Hf O O Hf Hf O O Hf Hf O O O O Hf O O Hf O Hf O O Hf O O O O O O O Hf O O O O Hf Hf O O O O O Hf Hf O O O O O O O O Hf Hf Ge O Al O Al O O O O O O Ge Ge Ge O O O O O Ge Ge O O", "tags": "10110101010010101001100110010000001010010001110011011111001011010101111012222222211112211112212111111122111221212121221211121121221112221212222211111111111111111111111", "positions_angstrom": [[4.321, 9.468, 14.197], [0.029, 0.477, 6.246], [7.03, 10.417, 10.488], [1.424, 0.93, 9.901], [0.359, 4.674, 5.607], [7.57, 2.887, 11.28], [9.82, 3.483, 7.629], [9.218, 0.184, 13.066], [0.684, 6.24, 7.817], [7.133, 0.892, 14.048], [0.181, 1.954, 5.595], [3.672, 9.9, 7.898], [2.133, 6.33, 11.948], [10.15, 7.222, 5.618], [4.209, 4.132, 9.386], [7.643, 7.976, 5.696], [10.374, 6.022, 9.222], [6.54, 6.491, 7.494], [8.519, 3.264, 5.326], [5.64, 10.344, 9.618], [1.381, 8.796, 12.008], [5.299, 6.483, 8.506], [2.772, 0.63, 7.297], [3.032, 3.639, 10.233], [8.605, 1.57, 13.695], [7.267, 3.893, 7.548], [9.726, 9.904, 8.767], [5.756, 4.824, 12.782], [4.418, 3.445, 7.998], [9.18, 8.419, 6.123], [9.658, 9.838, 5.447], [4.358, 3.107, 6.427], [4.987, 6.878, 5.415], [2.139, 1.494, 8.525], [2.615, 5.176, 13.015], [1.559, 10.446, 6.455], [3.897, 9.601, 12.639], [0.732, 6.16, 6.187], [6.57, 6.749, 5.906], [5.319, 7.959, 9.04], [3.713, 6.039, 6.078], [9.44, 8.628, 7.742], [3.912, 6.239, 7.682], [8.538, 2.782, 12.571], [4.475, 9.315, 9.206], [5.37, 6.591, 15.292], [8.556, 4.02, 8.503], [9.779, 0.637, 7.691], [6.96, 1.448, 10.956], [0.365, 7.67, 16.112], [2.232, 6.563, 5.685], [0.547, 2.146, 10.491], [5.2, 5.334, 9.657], [10.319, 6.817, 13.002], [8.351, 3.296, 9.91], [0.811, 7.286, 11.838], [7.074, 5.351, 5.255], [8.817, 5.601, 8.826], [6.347, 3.925, 11.523], [9.993, 3.36, 6.018], [0.09, 7.191, 10.331], [2.466, 0.571, 11.066], [3.708, 4.437, 5.73], [0.588, 10.063, 9.592], [3.584, 1.677, 6.338], [2.364, 5.397, 14.577], [7.146, 3.866, 5.924], [0.534, 4.723, 9.909], [3.333, 8.844, 10.231], [8.378, 10.099, 9.627], [2.742, 9.542, 11.567], [5.812, 2.971, 5.694], [9.553, 5.302, 18.329], [0.703, 6.888, 23.754], [7.707, 6.888, 23.747], [4.206, 0.269, 22.276], [5.956, 2.934, 23.377], [7.706, 0.271, 22.278], [5.956, 4.404, 21.984], [9.458, 6.933, 21.791], [9.455, 2.934, 23.383], [4.09, 8.367, 19.854], [2.46, 8.139, 16.594], [7.728, 0.45, 20.113], [9.733, 6.588, 14.878], [5.957, 6.932, 21.791], [9.457, 4.405, 21.992], [4.095, 4.526, 18.431], [4.169, 5.802, 20.086], [0.728, 3.069, 19.835], [6.048, 4.858, 15.909], [7.706, 5.519, 22.274], [7.702, 4.082, 23.804], [1.134, 5.649, 19.962], [0.706, 5.521, 22.279], [7.707, 4.608, 18.627], [4.242, 0.501, 20.058], [9.218, 0.393, 18.101], [2.682, 0.947, 16.109], [2.383, 1.802, 19.728], [3.718, 9.538, 17.403], [7.9, 2.963, 19.726], [2.453, 1.685, 21.794], [2.455, 9.657, 21.993], [9.562, 1.679, 19.598], [1.21, 8.415, 18.614], [2.951, 1.669, 17.88], [0.704, 0.272, 22.279], [5.958, 1.682, 21.794], [5.83, 6.997, 19.705], [2.452, 6.936, 21.796], [10.289, 4.764, 15.463], [4.206, 5.52, 22.275], [8.195, 8.264, 14.099], [4.208, 6.886, 23.749], [3.319, 8.383, 14.86], [9.455, 9.656, 21.988], [4.207, 4.079, 23.802], [6.318, 8.797, 19.016], [5.957, 9.654, 21.987], [5.964, 1.955, 19.652], [3.107, 6.679, 17.823], [7.442, 5.848, 20.156], [0.705, 1.639, 23.754], [1.28, 10.048, 16.352], [10.262, 9.21, 17.492], [2.456, 2.933, 23.379], [8.418, 8.638, 17.58], [7.704, 9.33, 23.804], [0.703, 9.331, 23.805], [4.158, 0.39, 14.902], [9.363, 2.107, 15.006], [2.4, 7.212, 19.67], [2.455, 8.184, 23.381], [4.206, 9.328, 23.803], [0.706, 4.082, 23.807], [0.743, 0.54, 20.098], [7.706, 1.639, 23.753], [5.856, 3.437, 18.323], [4.205, 1.637, 23.748], [2.456, 4.406, 21.99], [9.455, 1.685, 21.797], [5.956, 8.182, 23.377], [9.455, 8.183, 23.377], [7.616, 9.792, 13.375], [7.783, 3.89, 16.61], [2.419, 4.178, 15.874], [6.034, 0.528, 18.186], [7.61, 9.978, 18.496], [7.82, 6.105, 15.203], [1.649, 3.885, 12.569], [7.012, 9.43, 11.748], [4.143, 4.886, 12.568], [6.086, 4.026, 14.131], [4.159, 4.244, 16.384], [4.744, 9.742, 18.817], [6.658, 7.237, 14.284], [1.343, 3.62, 10.917], [6.413, 6.318, 12.751], [3.966, 3.108, 19.882], [1.983, 4.371, 17.656], [10.107, 2.89, 17.701], [2.004, 2.586, 15.37], [9.428, 3.406, 16.157], [0.536, 4.462, 18.705], [5.891, 8.948, 14.131], [5.958, 5.82, 18.002]]}, "run_times": ["melt and quench of 2 cells with the learned potential PET-MAD, 64 runs (167 atoms): 1,915 to 5,042 s each on 4 vCPUs (AMD EPYC, Intel Xeon).", "r²SCAN relaxation, 128 runs (167 atoms): 102 to 1,306 s each on 16 vCPUs (AMD EPYC, Intel Xeon).", "HSE06 single point, 4 runs (167 atoms): 376 to 426 s each on 16 vCPUs (AMD EPYC)."]}